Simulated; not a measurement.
{"material": "amorphous Mg₀.₈Nd₀.₂O₁.₁ on GaN", "family": "amorphous insulators on GaN and silicon carbide", "design": {"channel": "GaN", "host": "Mg", "guest": "Nd", "share": 0.2, "nitrogen": 0}, "what": "one cell of amorphous Mg₀.₈Nd₀.₂O₁.₁", "formula": "Mg48Nd12O66", "method": "Quenched from the melt with the learned potential PET-MAD, which also gave the vibrations, and relaxed with its cell in r²SCAN (our DFT code). The gap with vibrations is from one snapshot, so its difference from the gap at rest is noisy. A gap is at Γ. It passes over one filled level for every 20 anions, and up to as many empty ones that are spread over fewer than ten atoms. The optical permittivity is from r²SCAN in VASP.", "check_against_measurements": {"summary": "Barriers for holes were compared with 18 photoemission values from three groups, mostly of simple oxides on GaN. A change of insulator within one group's values was 0.63 eV off, against 1.03 eV for predicting no change, but among the metal oxides alone it was hardly better than predicting no change. Barriers for electrons failed the same check (1.6 eV off, no better than no change), and oxynitrides, the interface's own dipole and the other properties are unchecked.", "properties": {"barrier for holes": {"bar": "missed, with an error in a change of 0.63 eV, where 0.5 was allowed and predicting no change gives 1.03", "least_change_taken_as_resolved": "0.65 eV"}}, "failed": {"barrier for electrons": "an error in a change of 1.63 eV, against a bar of 0.50 and 1.60 for predicting no change"}}, "known_limit": "Against 12 measured cases on GaN and SiC, ten of this method's conduction edges were within about 0.8 eV, as often high as low. MgO's was about 3 eV too low, and that of an oxide of Al and Ti 1.5 eV too high. So a change in the barrier for electrons between insulators was no better than predicting none. Where our DFT code holds a lanthanide's 4f shell in the core, it uses pslibrary's PAW files with an added f projector. That projector was set by agreement with VASP, so a repeat in VASP isn't wholly independent.", "caveats": ["The learned potential treated Nd as La. DFT has Nd with its 4f shell in the core, so the edges leave out any 4f levels.", "By our own rule, a cell is partly crystallised if its cations' strongest Bragg peak is over half a perfect crystal's. Glassy ones have 0.15 to 0.4 of it, and some lie between.", "The hybrid's gaps of these glasses can miss those of real films by about 2 eV either way. Silica's is 9.9 eV against a measured 8.9 (Afanas'ev and Stesmans, 2000), and MgO's barriers on GaN are 2.3 eV for holes and 0.1 for electrons, against a measured 1.2 and 2.8 (Supardan and colleagues, 2019)."], "quench_ps": 13.8, "partly_crystallised": false, "density_g_cm3": 4.198, "optical_permittivity_zz": 3.325, "gap_ev": {"r2scan": 3.668, "hse06": 4.592, "dielectric_dependent_pbe0": 5.788, "dielectric_dependent_pbe0_with_vibrations": 5.501}, "cations": {"Mg": {"anions_around": 4.667, "median_bond_angstrom": 2.027}, "Nd": {"anions_around": 6.667, "median_bond_angstrom": 2.433}}, "largest_force_left_ev_angstrom": 0.036, "structure_from_learned_potential": {"lattice_angstrom": [[11.698, 0.0, 0.0], [0.0, 11.698, 0.0], [0.0, 0.0, 11.698]], "sites_fractional": [["Mg", 0.3992, 0.6236, 0.4894], ["O", 0.8753, 0.3887, 0.7089], ["O", 0.8035, 0.6881, 0.5916], ["O", 0.4436, 0.0276, 0.4267], ["O", 0.6106, 0.7025, 0.7798], ["Mg", 0.3013, 0.5344, 0.01], ["Nd", 0.1544, 0.0284, 0.7787], ["Mg", 0.586, 0.5993, 0.083], ["O", 0.4629, 0.4505, 0.5151], ["Mg", 0.7681, 0.9199, 0.4678], ["Mg", 0.1653, 0.7044, 0.7843], ["O", 0.1317, 0.8522, 0.1871], ["O", 0.5553, 0.2157, 0.2922], ["Mg", 0.9454, 0.243, 0.1508], ["O", 0.6273, 0.8894, 0.572], ["Mg", 0.6111, 0.6908, 0.3438], ["Mg", 0.054, 0.5511, 0.9003], ["O", 0.7008, 0.4173, 0.8792], ["Mg", 0.9732, 0.5356, 0.141], ["Mg", 0.9097, 0.0442, 0.2903], ["Mg", 0.3223, 0.362, 0.5267], ["Mg", 0.8012, 0.3934, 0.0146], ["O", 0.8134, 0.177, 0.2477], ["Nd", 0.3033, 0.1616, 0.0445], ["Mg", 0.3338, 0.836, 0.0596], ["O", 0.4892, 0.8802, 0.9856], ["O", 0.0733, 0.7231, 0.9358], ["Mg", 0.3581, 0.0597, 0.5721], ["Mg", 0.5994, 0.0391, 0.3312], ["O", 0.6043, 0.0279, 0.1558], ["Mg", 0.0208, 0.4628, 0.6686], ["O", 0.3634, 0.7949, 0.4639], ["Nd", 0.4842, 0.4083, 0.2813], ["O", 0.0637, 0.0383, 0.3848], ["O", 0.0332, 0.1537, 0.6843], ["O", 0.0095, 0.6203, 0.7255], ["O", 0.3122, 0.2141, 0.6068], ["Mg", 0.8214, 0.3926, 0.5522], ["Mg", 0.522, 0.3737, 0.6539], ["Nd", 0.1978, 0.4074, 0.2304], ["Nd", 0.1107, 0.2137, 0.5112], ["O", 0.9456, 0.4945, 0.4972], ["Nd", 0.422, 0.6157, 0.783], ["Mg", 0.5102, 0.8688, 0.457], ["Mg", 0.5712, 0.0527, 0.9914], ["O", 0.8894, 0.247, 0.4982], ["O", 0.564, 0.6614, 0.4981], ["O", 0.3059, 0.5668, 0.3542], ["O", 0.8938, 0.9456, 0.5809], ["O", 0.8852, 0.403, 0.192], ["O", 0.5723, 0.2334, 0.7185], ["O", 0.888, 0.5412, 0.9791], ["Mg", 0.9575, 0.4009, 0.3537], ["Mg", 0.7517, 0.2263, 0.3966], ["O", 0.3686, 0.3849, 0.1091], ["O", 0.2152, 0.9689, 0.5627], ["O", 0.3981, 0.8401, 0.2147], ["O", 0.6872, 0.7449, 0.0816], ["Nd", 0.2642, 0.9202, 0.3371], ["O", 0.2398, 0.5567, 0.8512], ["Mg", 0.9791, 0.83, 0.8544], ["O", 0.2527, 0.968, 0.9766], ["Mg", 0.1195, 0.1383, 0.2484], ["Mg", 0.3964, 0.2023, 0.7703], ["Mg", 0.9563, 0.2709, 0.7916], ["O", 0.2307, 0.2274, 0.8664], ["Mg", 0.7485, 0.4763, 0.2545], ["Nd", 0.1403, 0.5906, 0.4748], ["O", 0.9278, 0.2686, 0.9721], ["Mg", 0.724, 0.3108, 0.7523], ["O", 0.4052, 0.3921, 0.7701], ["O", 0.6837, 0.2066, 0.0093], ["O", 0.5185, 0.6076, 0.2384], ["O", 0.7645, 0.6334, 0.3197], ["O", 0.6746, 0.4429, 0.6407], ["O", 0.8604, 0.8891, 0.3191], ["O", 0.6212, 0.8549, 0.3242], ["Mg", 0.8523, 0.6996, 0.0168], ["O", 0.071, 0.3959, 0.8204], ["Mg", 0.6678, 0.1834, 0.1691], ["Mg", 0.8816, 0.1134, 0.6088], ["Mg", 0.2842, 0.8161, 0.6142], ["Mg", 0.5558, 0.868, 0.1541], ["O", 0.1185, 0.4922, 0.0536], ["O", 0.3241, 0.3082, 0.3678], ["O", 0.0097, 0.9826, 0.9119], ["Mg", 0.3992, 0.1636, 0.3365], ["Mg", 0.6496, 0.7385, 0.6223], ["O", 0.1675, 0.4094, 0.5869], ["Mg", 0.1196, 0.7094, 0.0926], ["O", 0.0752, 0.8449, 0.7112], ["O", 0.1348, 0.2517, 0.112], ["Mg", 0.0024, 0.8061, 0.2874], ["O", 0.4721, 0.5578, 0.9662], ["O", 0.2802, 0.644, 0.6124], ["O", 0.2805, 0.0943, 0.2416], ["Mg", 0.6224, 0.5055, 0.5012], ["Mg", 0.3921, 0.9255, 0.8558], ["O", 0.0195, 0.7588, 0.459], ["Mg", 0.9465, 0.7659, 0.632], ["O", 0.9971, 0.0719, 0.1476], ["O", 0.8081, 0.1601, 0.7572], ["Mg", 0.0945, 0.3277, 0.9711], ["O", 0.7147, 0.4008, 0.4021], ["Nd", 0.5336, 0.3552, 0.9566], ["Mg", 0.872, 0.6392, 0.448], ["Nd", 0.8349, 0.0831, 0.9483], ["Mg", 0.2335, 0.392, 0.7752], ["Nd", 0.6295, 0.0471, 0.6923], ["Nd", 0.7896, 0.574, 0.7818], ["O", 0.2825, 0.6764, 0.0942], ["Mg", 0.6561, 0.8137, 0.9068], ["O", 0.825, 0.7731, 0.8728], ["O", 0.4161, 0.0289, 0.7257], ["Mg", 0.0914, 0.9622, 0.0593], ["Mg", 0.0498, 0.9304, 0.5193], ["O", 0.6735, 0.9816, 0.877], ["O", 0.4586, 0.1597, 0.9301], ["O", 0.0668, 0.2799, 0.3267], ["Mg", 0.3658, 0.6745, 0.237], ["O", 0.9411, 0.7091, 0.1581], ["O", 0.0568, 0.5343, 0.2955], ["O", 0.6492, 0.4417, 0.1238], ["O", 0.7094, 0.0779, 0.4582], ["O", 0.315, 0.7993, 0.781], ["Mg", 0.7819, 0.7769, 0.226]]}, "structure_after_r2scan": {"lattice_angstrom": [[11.767, 0.205, 0.021], [0.205, 11.597, -0.141], [0.021, -0.141, 11.466]], "sites_fractional": [["Mg", 0.3905, 0.6281, 0.4888], ["O", 0.8713, 0.3934, 0.7093], ["O", 0.8001, 0.6858, 0.5891], ["O", 0.4469, 0.0258, 0.4252], ["O", 0.6082, 0.6969, 0.7821], ["Mg", 0.3031, 0.5288, 0.0083], ["Nd", 0.1542, 0.0308, 0.7857], ["Mg", 0.5863, 0.5961, 0.0817], ["O", 0.4577, 0.4576, 0.5182], ["Mg", 0.7692, 0.9166, 0.4734], ["Mg", 0.1694, 0.6997, 0.7786], ["O", 0.136, 0.8486, 0.1945], ["O", 0.5658, 0.2165, 0.3043], ["Mg", 0.9429, 0.2352, 0.1401], ["O", 0.625, 0.8919, 0.5713], ["Mg", 0.6138, 0.6879, 0.3416], ["Mg", 0.055, 0.5547, 0.8987], ["O", 0.6989, 0.4249, 0.8833], ["Mg", 0.9726, 0.534, 0.1455], ["Mg", 0.9131, 0.0476, 0.2963], ["Mg", 0.3216, 0.3672, 0.5183], ["Mg", 0.803, 0.395, 0.0132], ["O", 0.8145, 0.1781, 0.2472], ["Nd", 0.2999, 0.1583, 0.0448], ["Mg", 0.335, 0.8333, 0.0561], ["O", 0.4921, 0.8804, 0.985], ["O", 0.0763, 0.7291, 0.9382], ["Mg", 0.3652, 0.058, 0.5742], ["Mg", 0.6048, 0.0366, 0.3392], ["O", 0.6034, 0.0275, 0.1593], ["Mg", 0.0151, 0.4631, 0.665], ["O", 0.3547, 0.8007, 0.4665], ["Nd", 0.4874, 0.4083, 0.2798], ["O", 0.0674, 0.0351, 0.3921], ["O", 0.0297, 0.1488, 0.6805], ["O", 0.0062, 0.6229, 0.7275], ["O", 0.3199, 0.2182, 0.5977], ["Mg", 0.8162, 0.3995, 0.5501], ["Mg", 0.5173, 0.3716, 0.6531], ["Nd", 0.1994, 0.4037, 0.2313], ["Nd", 0.1256, 0.2031, 0.52], ["O", 0.945, 0.4937, 0.4999], ["Nd", 0.422, 0.6138, 0.785], ["Mg", 0.5069, 0.862, 0.4573], ["Mg", 0.5739, 0.0553, 0.9916], ["O", 0.8875, 0.2548, 0.4864], ["O", 0.5556, 0.6703, 0.4978], ["O", 0.2993, 0.5668, 0.3519], ["O", 0.8919, 0.9418, 0.5873], ["O", 0.8876, 0.3981, 0.1893], ["O", 0.5716, 0.2377, 0.7279], ["O", 0.8892, 0.5417, 0.9772], ["Mg", 0.9605, 0.3854, 0.3604], ["Mg", 0.7409, 0.2314, 0.3952], ["O", 0.3713, 0.3798, 0.1071], ["O", 0.2156, 0.9848, 0.5723], ["O", 0.3986, 0.8398, 0.215], ["O", 0.6875, 0.7425, 0.0806], ["Nd", 0.2642, 0.9258, 0.3364], ["O", 0.2383, 0.557, 0.8493], ["Mg", 0.9809, 0.8271, 0.8476], ["O", 0.2513, 0.9707, 0.9774], ["Mg", 0.1208, 0.1388, 0.2491], ["Mg", 0.396, 0.2042, 0.7748], ["Mg", 0.9559, 0.2722, 0.7863], ["O", 0.2263, 0.2142, 0.8627], ["Mg", 0.7488, 0.4715, 0.2538], ["Nd", 0.1346, 0.5855, 0.4751], ["O", 0.9273, 0.2645, 0.964], ["Mg", 0.7215, 0.3168, 0.7524], ["O", 0.4018, 0.3929, 0.7744], ["O", 0.6838, 0.2011, 0.0063], ["O", 0.5169, 0.6055, 0.2405], ["O", 0.7674, 0.6317, 0.3138], ["O", 0.6671, 0.4457, 0.6438], ["O", 0.8595, 0.8944, 0.3219], ["O", 0.6251, 0.8527, 0.3239], ["Mg", 0.8558, 0.7028, 0.0167], ["O", 0.0713, 0.3953, 0.8164], ["Mg", 0.6703, 0.1807, 0.1696], ["Mg", 0.8755, 0.1171, 0.5928], ["Mg", 0.2714, 0.8191, 0.6176], ["Mg", 0.5538, 0.869, 0.1546], ["O", 0.1206, 0.4955, 0.0547], ["O", 0.3341, 0.3143, 0.358], ["O", 0.008, 0.9817, 0.9079], ["Mg", 0.4061, 0.1643, 0.3357], ["Mg", 0.6474, 0.7411, 0.625], ["O", 0.167, 0.4091, 0.5856], ["Mg", 0.1226, 0.7012, 0.0958], ["O", 0.0851, 0.8415, 0.699], ["O", 0.1306, 0.2522, 0.1116], ["Mg", 0.0032, 0.8089, 0.2915], ["O", 0.4712, 0.5554, 0.9656], ["O", 0.2721, 0.6448, 0.6144], ["O", 0.2837, 0.0964, 0.243], ["Mg", 0.6128, 0.5116, 0.5059], ["Mg", 0.4003, 0.925, 0.852], ["O", 0.0176, 0.7531, 0.4595], ["Mg", 0.9421, 0.7639, 0.6286], ["O", 0.0015, 0.0684, 0.1514], ["O", 0.8045, 0.1625, 0.7482], ["Mg", 0.0939, 0.3272, 0.9678], ["O", 0.7033, 0.4076, 0.4017], ["Nd", 0.5353, 0.3528, 0.9562], ["Mg", 0.8741, 0.6357, 0.4423], ["Nd", 0.8323, 0.0844, 0.9279], ["Mg", 0.2311, 0.4007, 0.7647], ["Nd", 0.6326, 0.0519, 0.6902], ["Nd", 0.7876, 0.5755, 0.784], ["O", 0.2857, 0.6753, 0.0911], ["Mg", 0.6556, 0.8136, 0.9071], ["O", 0.8267, 0.7732, 0.8692], ["O", 0.4255, 0.0318, 0.7277], ["Mg", 0.0901, 0.9527, 0.058], ["Mg", 0.0514, 0.9308, 0.5346], ["O", 0.6739, 0.9805, 0.8711], ["O", 0.4575, 0.1659, 0.9388], ["O", 0.0872, 0.2792, 0.3408], ["Mg", 0.3639, 0.6746, 0.2376], ["O", 0.9433, 0.7112, 0.1602], ["O", 0.0545, 0.5271, 0.2983], ["O", 0.6457, 0.4339, 0.126], ["O", 0.716, 0.0833, 0.4733], ["O", 0.3196, 0.7985, 0.7839], ["Mg", 0.7798, 0.7809, 0.2293]]}, "run_times": ["r²SCAN and HSE06 on the channel's crystal in our DFT code (4 atoms): 11 s on 16 vCPUs (Intel Xeon).", "melt, quench and vibrations of the glass with PET-MAD, 6 runs (126 atoms): 2,586 to 3,061 s each on 4 vCPUs (AMD EPYC).", "r²SCAN relaxation of the glass in our DFT code, 6 runs (126 atoms): 118 to 537 s each on 16 vCPUs (AMD EPYC, Intel Xeon).", "levels of the glass in our DFT code, once with HSE06 and twice with dielectric-dependent PBE0, 6 runs (126 atoms): 333 to 636 s each on 16 vCPUs (AMD EPYC, Intel Xeon).", "melt and quench of the insulator on the channel with PET-MAD, 10 runs (303 atoms): 688 to 2,067 s each on 16 vCPUs (AMD EPYC, Intel Xeon).", "r²SCAN relaxation of the stack in our DFT code, 10 runs (393 atoms): 474 to 1,076 s each on 16 vCPUs (AMD EPYC, Intel Xeon)."]}